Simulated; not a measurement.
{"material": "amorphous Si₅₁H₄₉ at 1.760 g/cm³", "family": "covalent amorphous films", "design": {"base": "Si", "second": "H", "second_percent": 49, "third": null, "third_percent": 0, "fourth": null, "fourth_percent": 0, "packing": 87}, "nominal_atomic_percent": {"H": 49.0, "Si": 51.0}, "method": "One cell of this glass, which learned potentials quenched from the melt and DFT then relaxed. One cell's values scatter about the glass's. Springs hindered gas molecules from forming while it was hot, and where there is Si they also hinder any O from bonding to C or H. The density is an input. So fast a quench leaves far more dangling bonds than a real film has, and the composition may really crystallise or unmix. VASP then calculated the cells in r²SCAN+rVV10 at one k-point, without spin. A cell counts as relaxed if no force is over 0.15 eV/Å. A learned potential proposes how the ions follow a strain or a field, and directions in which it slides are pinned. That can leave one cell's modulus a fifth too high. The moduli are Voigt's averages, an upper bound. Neighbours are counted within 0.4 Å of the sum of their covalent radii but not across four-membered rings, and their means are over the atoms other than hydrogen. The mean bond length averages each kind of bond's median, and leaves out bonds to hydrogen. The formation energy is from the elements' crystals and molecules, whose runs had their own cutoff and k-meshes, with no correction. The electrons' responses are plain r²SCAN's. The spectrum is of independent electrons on a finer mesh, with the empty bands raised by HSE06's shift. The index is at 633 nm, from ε∞ in a finite field, with that spectrum's dispersion. A defect's absorption can pull a cell's index below √ε∞.", "check_against_measurements": {"summary": "Against measurements on deposited films, at their measured densities, this method's mean error, and its root-mean-square error in a change, were: Young's modulus 15% high and 31% (9 cases, and 4 with no value); index 31% high and 76% (10 cases, and 7 with no value); dielectric constant κ 4% low and 23% (13 cases, and 1 with no value). Over amorphous materials of all sorts, they were 1% high and 2% for 50 bond lengths, and 1% high and 13% for 53 coordination numbers. The index did no better than predicting no change. No formation energy or thermal conductivity was compared.", "properties": {"Young's modulus": {"bar": "missed, with an error in a change of 31%, against a bar of 22% and 143% for predicting no change", "least_change_taken_as_resolved": "37%"}, "dielectric constant κ": {"bar": "missed, with an error in a change of 23%, against a bar of 15% and 40% for predicting no change", "least_change_taken_as_resolved": "27%"}, "mean bond length": {"bar": "missed, with an error in a change of 2.7% among films, against a bar of 2% and 22% for predicting no change", "least_change_taken_as_resolved": "4%"}, "mean coordination number": {"bar": "missed, with an error in a change of 13% (15% among films), against a bar of 10% and 69% for predicting no change", "least_change_taken_as_resolved": "17%"}}, "failed": {"refractive index": "an error in a change of 76%, against a bar of 3.5% and 18% for predicting no change"}}, "atoms_in_the_cell": {"H": 74, "Si": 77}, "density_g_per_cm3": 1.76, "youngs_modulus_gpa": 45.288, "mean_coordination": 3.987, "mean_bond_length_angstrom": 2.336, "formation_energy_ev_per_atom": 0.146, "pressure_gpa": 1.6, "refractive_index": 2.796, "bulk_modulus_gpa": 32.113, "shear_modulus_gpa": 17.901, "electronic_dielectric_constant": 6.913, "hse06_gap_between_levels_at_gamma_ev": 1.128, "failures": ["It gave no ions' response. The learned potential, which proposes the ions' moves, kept sliding into other minima."], "structure_from_the_learned_potential": {"cubic_cell_side_angstrom": 12.828, "positions_angstrom": {"H": [[0.543, 1.225, 8.255], [12.579, 0.086, 0.99], [9.204, 11.319, 10.413], [0.599, 9.165, 1.591], [10.269, 4.61, 10.787], [4.511, 9.761, 7.298], [11.547, 3.206, 9.78], [7.038, 7.011, 7.535], [10.871, 5.21, 7.062], [4.594, 12.768, 3.553], [2.804, 4.693, 6.684], [0.025, 7.537, 10.669], [2.517, 11.876, 4.536], [11.655, 1.97, 12.187], [5.756, 0.432, 1.448], [8.557, 9.299, 9.551], [1.678, 9.21, 10.022], [11.246, 6.755, 12.099], [11.733, 10.627, 6.043], [4.151, 11.471, 1.479], [12.464, 3.883, 5.377], [10.317, 9.162, 8.688], [0.477, 7.779, 12.806], [1.03, 5.673, 12.064], [2.534, 10.126, 8.115], [2.111, 10.62, 0.585], [0.332, 5.875, 4.751], [2.37, 0.618, 10.669], [11.564, 5.152, 2.089], [3.079, 4.943, 12.225], [11.161, 1.116, 2.878], [12.416, 1.632, 4.575], [1.461, 6.496, 6.831], [9.96, 7.658, 10.592], [0.434, 1.776, 10.567], [3.268, 7.758, 5.881], [12.482, 3.109, 2.619], [9.392, 4.924, 2.606], [11.306, 8.586, 6.749], [12.541, 12.372, 11.633], [4.235, 9.763, 3.277], [10.308, 3.073, 8.101], [0.765, 0.372, 3.184], [10.081, 9.946, 11.754], [2.932, 7.472, 3.621], [11.277, 12.682, 5.067], [12.002, 4.526, 0.168], [11.311, 9.999, 3.814], [8.414, 0.475, 3.105], [1.821, 11.373, 11.089], [4.827, 1.892, 4.604], [7.134, 10.402, 10.563], [8.137, 11.397, 8.324], [0.02, 9.978, 11.629], [9.412, 12.527, 1.524], [9.791, 12.31, 12.027], [1.139, 1.783, 1.199], [6.856, 11.47, 1.187], [2.896, 12.652, 12.651], [2.455, 10.061, 2.813], [2.596, 9.521, 5.019], [2.747, 1.687, 3.425], [2.339, 5.954, 1.86], [7.778, 0.532, 12.8], [0.525, 10.58, 4.526], [0.566, 8.199, 4.134], [2.79, 2.275, 12.429], [11.606, 11.796, 2.907], [8.51, 8.99, 7.433], [2.658, 3.58, 1.609], [2.311, 7.365, 11.382], [5.415, 0.084, 12.123], [11.498, 10.821, 0.632], [11.564, 6.108, 9.279]], "Si": [[11.73, 9.067, 8.268], [0.115, 3.194, 10.258], [0.02, 12.289, 2.298], [0.358, 11.239, 10.93], [4.077, 2.355, 3.401], [0.431, 4.334, 12.245], [5.769, 10.709, 10.075], [7.376, 1.112, 9.714], [3.515, 11.356, 0.152], [6.296, 8.259, 5.174], [5.848, 8.587, 0.254], [9.91, 9.52, 4.0], [5.542, 1.893, 1.587], [7.828, 0.221, 4.443], [1.853, 2.907, 0.562], [1.824, 10.762, 5.231], [3.503, 0.966, 9.774], [7.073, 6.815, 3.454], [1.779, 11.247, 7.491], [5.627, 10.003, 3.745], [11.152, 2.507, 2.374], [7.047, 7.328, 11.547], [1.7, 6.177, 8.264], [10.524, 1.957, 7.136], [1.312, 10.395, 1.958], [4.175, 4.473, 11.338], [4.519, 7.254, 6.506], [9.229, 0.377, 0.224], [2.848, 8.422, 10.479], [9.373, 4.096, 11.856], [6.557, 1.569, 7.552], [5.401, 6.137, 10.313], [6.515, 4.882, 0.98], [9.617, 5.815, 6.529], [4.38, 9.683, 11.637], [6.595, 4.625, 4.045], [4.246, 4.555, 4.046], [8.926, 12.221, 9.282], [10.459, 2.353, 0.164], [9.029, 9.273, 1.867], [5.347, 3.553, 7.861], [1.333, 1.996, 7.241], [7.494, 9.652, 6.586], [5.492, 0.093, 10.619], [10.905, 12.742, 8.185], [5.617, 12.235, 4.493], [5.427, 6.822, 1.745], [9.375, 3.61, 3.31], [12.634, 7.146, 9.267], [8.337, 5.907, 0.081], [7.5, 3.149, 10.851], [10.654, 9.661, 0.265], [8.443, 4.09, 5.379], [5.668, 10.591, 7.733], [9.014, 6.987, 2.064], [8.637, 7.898, 9.982], [3.637, 3.247, 9.47], [8.373, 1.864, 6.103], [8.758, 11.078, 5.271], [7.306, 3.174, 2.371], [6.871, 10.079, 1.722], [3.033, 0.361, 7.568], [3.43, 6.35, 2.791], [3.853, 7.16, 8.801], [12.617, 11.216, 8.686], [6.843, 4.701, 9.205], [4.228, 4.909, 6.3], [11.336, 6.602, 2.273], [10.77, 11.749, 6.11], [8.172, 6.37, 8.267], [1.595, 3.865, 8.619], [5.168, 12.671, 6.753], [12.437, 7.076, 4.266], [5.715, 3.212, 12.445], [12.397, 2.459, 5.792], [10.562, 7.719, 5.439], [11.859, 7.66, 0.273]]}}, "structure_relaxed_by_dft": {"cubic_cell_side_angstrom": 12.828, "positions_angstrom": {"H": [[0.497, 1.216, 8.262], [12.572, 0.029, 1.023], [9.042, 11.276, 10.412], [0.694, 9.11, 1.698], [10.233, 4.573, 10.716], [4.408, 9.75, 7.273], [11.541, 3.208, 9.766], [7.027, 6.966, 7.564], [10.847, 5.131, 7.082], [4.59, 12.745, 3.53], [2.77, 4.655, 6.705], [0.008, 7.396, 10.7], [2.431, 11.94, 4.648], [11.639, 2.005, 12.179], [5.746, 0.43, 1.434], [8.799, 9.285, 9.456], [1.601, 9.169, 10.079], [11.22, 6.849, 12.063], [11.716, 10.579, 6.116], [4.148, 11.406, 1.563], [12.343, 3.881, 5.405], [10.499, 9.26, 8.036], [0.464, 7.875, 12.773], [0.996, 5.713, 12.079], [2.486, 10.195, 8.232], [2.096, 10.543, 0.608], [0.264, 5.803, 4.654], [2.331, 0.655, 10.657], [11.559, 5.173, 1.916], [3.03, 4.982, 12.166], [11.167, 1.095, 2.833], [12.278, 1.619, 4.593], [1.427, 6.503, 6.791], [10.039, 7.566, 10.552], [0.456, 1.796, 10.569], [3.213, 7.727, 5.855], [12.47, 3.14, 2.65], [9.498, 4.935, 2.739], [12.733, 9.026, 6.885], [0.178, 12.634, 11.794], [4.222, 9.68, 3.227], [10.17, 3.051, 8.155], [0.803, 0.382, 3.21], [10.085, 9.986, 11.722], [2.949, 7.484, 3.607], [11.24, 12.668, 5.149], [11.932, 4.53, 0.103], [11.287, 9.875, 3.835], [8.372, 0.43, 3.095], [2.051, 11.332, 11.022], [4.92, 1.887, 4.563], [7.063, 10.32, 10.515], [8.04, 11.448, 8.253], [0.149, 10.212, 11.843], [9.414, 12.49, 1.446], [9.828, 12.404, 11.929], [1.043, 1.775, 1.136], [6.812, 11.49, 1.196], [2.904, 12.644, 12.748], [2.535, 10.111, 2.889], [2.674, 9.609, 5.15], [2.788, 1.702, 3.425], [2.332, 5.954, 1.849], [7.78, 0.566, 12.737], [0.521, 10.517, 4.583], [0.5, 8.129, 4.154], [2.772, 2.314, 12.44], [11.645, 11.766, 3.006], [8.398, 8.975, 7.498], [2.565, 3.572, 1.651], [2.324, 7.277, 11.373], [5.395, 0.101, 12.12], [11.46, 10.898, 0.633], [11.528, 6.12, 9.16]], "Si": [[11.969, 9.121, 8.162], [0.116, 3.207, 10.245], [0.033, 12.282, 2.351], [0.569, 11.404, 11.059], [4.122, 2.369, 3.386], [0.396, 4.366, 12.228], [5.692, 10.69, 10.068], [7.322, 1.108, 9.702], [3.489, 11.322, 0.237], [6.288, 8.211, 5.163], [5.88, 8.577, 0.219], [9.896, 9.355, 4.053], [5.572, 1.903, 1.561], [7.813, 0.123, 4.439], [1.795, 2.913, 0.562], [1.785, 10.783, 5.335], [3.472, 0.998, 9.772], [7.107, 6.772, 3.442], [1.709, 11.304, 7.6], [5.601, 9.95, 3.728], [11.146, 2.516, 2.396], [7.084, 7.375, 11.449], [1.65, 6.171, 8.229], [10.453, 1.931, 7.207], [1.359, 10.382, 2.047], [4.141, 4.499, 11.309], [4.476, 7.239, 6.478], [9.237, 0.409, 0.174], [2.793, 8.377, 10.48], [9.358, 4.102, 11.826], [6.513, 1.544, 7.533], [5.399, 6.148, 10.28], [6.516, 4.889, 0.894], [9.632, 5.753, 6.471], [4.327, 9.648, 11.653], [6.614, 4.608, 4.107], [4.258, 4.571, 4.035], [8.839, 12.199, 9.277], [10.456, 2.394, 0.18], [9.026, 9.309, 1.871], [5.346, 3.561, 7.831], [1.264, 1.993, 7.225], [7.437, 9.639, 6.597], [5.449, 0.087, 10.615], [10.855, 12.715, 8.246], [5.584, 12.18, 4.482], [5.451, 6.808, 1.721], [9.346, 3.581, 3.34], [12.602, 7.151, 9.267], [8.325, 5.935, 0.01], [7.458, 3.144, 10.857], [10.634, 9.722, 0.256], [8.43, 3.987, 5.443], [5.575, 10.57, 7.712], [9.008, 7.012, 2.003], [8.74, 7.88, 9.907], [3.614, 3.272, 9.436], [8.343, 1.754, 6.099], [8.768, 10.993, 5.271], [7.287, 3.261, 2.348], [6.859, 10.088, 1.709], [2.995, 0.392, 7.559], [3.437, 6.359, 2.765], [3.818, 7.137, 8.778], [12.609, 11.304, 8.895], [6.844, 4.697, 9.197], [4.184, 4.894, 6.287], [11.331, 6.607, 2.223], [10.747, 11.695, 6.171], [8.213, 6.318, 8.227], [1.568, 3.865, 8.577], [5.11, 12.664, 6.736], [12.326, 7.027, 4.274], [5.66, 3.21, 12.418], [12.296, 2.452, 5.811], [10.558, 7.701, 5.616], [11.845, 7.727, 0.259]]}}, "run_times": ["melt and quenches on learned NEPs in LAMMPS, and an anneal on PET-MAD-S 1.6, 6 runs (151 atoms): 4,436 to 7,321 s each on 4 vCPUs (AMD EPYC, Intel Xeon).", "r²SCAN+rVV10 relaxation in VASP, 6 runs (151 atoms): 380 to 1,554 s each on 16 vCPUs (AMD EPYC, Intel Xeon).", "r²SCAN response to a field in VASP, 4 runs (151 atoms): 523 to 1,270 s each on 16 vCPUs (AMD EPYC, Intel Xeon).", "r²SCAN+rVV10 force constants in VASP, 3 runs (151 atoms): 516 to 807 s each on 16 vCPUs (AMD EPYC).", "r²SCAN+rVV10 elastic constants in VASP, 6 runs (151 atoms): 769 to 1,863 s each on 16 vCPUs (AMD EPYC, Intel Xeon).", "HSE06 levels in VASP, 4 runs (151 atoms): 65 to 123 s each on 16 vCPUs (AMD EPYC, Intel Xeon).", "r²SCAN optical spectrum in VASP, 4 runs (151 atoms): 467 to 671 s each on 16 vCPUs (AMD EPYC).", "r²SCAN+rVV10 force constants in VASP, with no result: 685 s on 16 vCPUs (AMD EPYC)."]}